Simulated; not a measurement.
{"formula": "LaAg2O4", "space_group": "C2/c", "property": "refractive index and optical absorption", "method": {"name": "r²SCAN by independent particles, moved to HSE06's gap, without excitons, local fields, phonons or spin–orbit coupling", "program": "dft", "known_error": "We have no test on magnets, and in our tests on 54 other crystals with direct gaps over 1.2 eV, it missed the refractive index measured below the gap by 3% on average."}, "notes": ["The onsets share the error of HSE06's gap. We have no test on such magnets, and in our tests on 44 magnetic insulators of 3d metals HSE06 missed the measured gap by 0.7 eV on average.", "Coordinates of k are in the reciprocal axes of the conventional cell.", "The remaining notes are on the crystal's structure and ground state.", "r²SCAN can choose the wrong magnetic order, or give one to a crystal that really has none."], "caution": "Some of these results are doubtful; see the notes after them.", "values": {"refractive_index_at_long_wavelengths": 2.68, "electronic_permittivity": 7.2, "refractive_index_at_589_nm": 2.43, "refractive_index_at_589_nm_by_polarisation": {"at 20° from a": 2.08, "at 23° from c": 2.36, "along b": 2.8}, "birefringence_at_long_wavelengths": 0.378, "birefringence_at_589_nm": 0.725, "abbe_number": null, "onset_of_direct_absorption_at_1_per_μm_eV": 1.71, "onset_above_band_gap_eV": 0.09, "onset_of_direct_absorption_at_10_per_μm_eV": 1.76, "direct_absorption_at_589_nm_per_μm": 16, "efficiency_of_an_ideal_solar_cell_0.5_μm_thick_by_direct_absorption_percent": 25.9}, "structure": {"cell": {"a": 8.47, "b": 10.373, "c": 6.054, "beta": 133.45}, "sites": [["Ag", "4a", 0, 0, 0], ["Ag", "4c", 0.25, 0.25, 0], ["La", "4e", 0, 0.3754, 0.25], ["O", "8f", 0.1593, 0.181, 0.2086], ["O", "8f", 0.2002, 0.4256, 0.0878]], "relaxed_in": "r²SCAN", "starting_structure": "a guess, made by putting other elements into another crystal's structure, and relaxing or resizing it with learned potentials"}, "ground_state": {"method": "r²SCAN", "program": "dft", "energy_above_hull_meV_per_atom": 0, "magnetic_order": "antiferromagnetic"}, "notes_on_the_results": {"notes": ["Every transition is moved up by 1.14 eV, which makes the least direct gap 1.71 eV, as in HSE06. The band gap in HSE06 is 1.62 eV, and without phonons nothing is absorbed between the two.", "The transition across r²SCAN's least direct gap, at a point near k = (0.32, 0.65, −0.01), is weak: its Kane energy 2|p|²/m is 0.03 eV, as a mean over polarisations. No transition at that point up to 3.0 eV higher has a mean Kane energy of 1 eV. But absorption is strong just above that gap, so the transition across the least direct gap doesn't describe the edge.", "The polarisations' onsets lie close together: their spread, from where one reaches 1 per μm to where all do, is 0.03 eV.", "Up to 9 eV, the mean ε₂, smoothed, has peaks of 6.6 at 1.9 eV, 11 at 4.1 eV and 4.7 at 7.9 eV.", "Light of 589 nm lies above the direct gap, so the index there is the real part of a complex one, which we haven't tested and which can change fast with the wavelength. The mean index rises by 0.2222 from 656 to 486 nm, for an Abbe number of 6.4, which doesn't count, since the crystal absorbs at or near those wavelengths.", "Sunlight (AM1.5G) offers 25.0 mA/cm² above the band gap of 1.62 eV, of which a film 500 nm thick on a mirror, with no reflection at its front, absorbs 21.4 by direct transitions. With only the radiative loss of a perfect absorber with that gap, a film's efficiency would be 25.9%. That is as uncertain as the absorption near the edge.", "The shift exceeds the gap that it corrects, so the strength of the absorption near the edge is uncertain. Where that absorption is strong, the index is uncertain too, even at long wavelengths. In a magnet one shift for all transitions is crude, and those within an ion's own shell, which colour many such crystals, are missing. r²SCAN misplaces the f levels of La, so the transitions from or to them are unreliable.", "The remaining notes are on the crystal's structure and ground state.", "Without a U, the gap in r²SCAN of a compound with moments on an open d shell can be several times too narrow."]}, "run_times": {"this_property": ["HSE06 single point with band energies (14 atoms, 45 k-points, bands at 10 k-points, spin-polarised): 65 s on 16 vCPUs (AMD EPYC).", "r²SCAN single point with independent-particle optics, 2 runs (14 atoms, 192 k-points, spin-polarised): 46 s (1 k-point for the optics, 43 empty bands) and 13 min (66 empty bands) on 16 vCPUs (AMD EPYC).", "Together these used 3.9 vCPU-hours."]}}